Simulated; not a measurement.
{"formula": "MgCd3Te4", "space_group": "P-43m", "property": "point defect", "of": {"defect": "In on Cd's site"}, "method": {"name": "r²SCAN+rVV10 supercell at one k-point, searched from several starting structures in PBEsol, corrected for its size, and set against HSE06's band edges", "program": "VASP 6.6.1, with our DFT code for the band edges and the permittivity, and pydefect 0.10.1 for the correction", "known_error": "Twenty donors' levels were 0.15 eV from measured ones on average, but the seven deeper than 0.1 eV were 0.4 off and the worst 1.4; formation energies were 0.5 eV off for Schottky and Frenkel pairs, nearly all in halides, and a like calculation of neutral oxygen vacancies was 0.8 eV off."}, "notes": ["Charges from +1 to −1 were calculated, in a supercell of 48 atoms whose images lie 11.3 Å apart. There, at one mean-value k-point, away from Γ, VASP relaxed nine defect structures with PBEsol, and then, with r²SCAN+rVV10, the best at each charge that the defect held. A relaxation stops, often at its first step in the second functional, once it is predicted to gain under 4 meV more in the first or 8 meV in the second, and that gain is counted. One that runs out of steps may have up to 50 meV left. The size correction (after Kumagai and Oba) uses a static permittivity of 9.5.", "Only the nearest neighbours are listed, so longer bonds may be left out.", "The remaining notes are on the crystal's structure and ground state.", "The gap in r²SCAN+rVV10 is typically 20 to 30% too narrow, by our tests.", "With spin–orbit coupling a gap in r²SCAN+rVV10 is usually too narrow, so it needn't be nearer the real one than the gap without."], "caution": "Some of these results are doubtful; see the notes after them.", "values": {"host_band_gap_eV": 2.0, "stable_charges": [1, 0], "further_charges_may_be_stable": true, "transition_levels": [{"charges": "+1/0", "above_valence_band_eV": null, "below_conduction_band_eV": null}], "formation_energy_with_fermi_level_at_valence_band_top_eV": {"+1": -0.93, "0": null, "-1": 2.94}, "formation_energy_with_fermi_level_in_mid_gap_eV": 0.07, "growth_for_these_energies": {"favours_the_defect": "most", "chemical_potentials_from_elements_at_0_K_eV": {"In": -0.01, "Cd": -0.16}, "in_equilibrium_with": ["solid MgTe from the Materials Project", "solid InTe (structure by analogy)"]}, "unpaired_electrons": {"+1": 0, "0": 1}}, "structure": {"cell": {"a": 6.496}, "sites": [["Mg", "1a", 0, 0, 0], ["Cd", "3c", 0, 0.5, 0.5], ["Te", "4e", 0.2472, 0.2472, 0.2472]], "relaxed_in": "r²SCAN+rVV10", "starting_structure": "an ordered model of a disordered alloy, made by putting other elements into a structure from the Materials Project or the Crystallography Open Database and relaxing it with the learned potential PET-OMat"}, "ground_state": {"method": "r²SCAN+rVV10", "program": "our DFT code", "energy_above_hull_meV_per_atom": 2, "magnetic_order": "none"}, "repeats": [{"of": "the study of a defect", "report": ["Where the record gives no value, any figure that this repeat has for it isn't a value either.", "With r²SCAN+rVV10, our DFT code recomputed the charge states that are stable or nearly so, on VASP's structures, with its own PAW files and elemental energies. The conditions of growth, the permittivity and HSE06's shift of the band edges weren't recomputed. Our DFT code's orbitals weren't examined, so VASP's runs decide which states count, and which of them move with a band edge. VASP's values are in brackets. Counting from the valence-band top, it has (+1/0) at 1.77 eV (1.77 eV). The defect's formation energy in mid-gap is 0.06 eV (0.07 eV), and its emission peaks at 1.36 eV (1.36 eV). The band is 0.35 eV wide (0.35 eV) at 300 K, but that keeps the phonons' energy from VASP's forces. The light is that of the transition that was picked from VASP's levels, and its relaxation is 0.41 eV (0.41 eV).", "VASP finds no acceptor level, and the states that our DFT code repeated give none.", "The light's figures are only for information in both codes.", "The repeat doesn't remove any doubt that the notes give."], "run_times": {"this_calculation": ["Our DFT code, r²SCAN+rVV10 single point, 4 runs (48 atoms, 1 k-point): from 15 s to 39 s (charged cell) on 4 vCPUs (AMD EPYC), summing to 2.1 min.", "Our DFT code, r²SCAN+rVV10 single point (48 atoms, 1 k-point, spin-polarised): 25 s on 16 vCPUs (AMD EPYC).", "pydefect, finite-size charge corrections, 3 runs: 3 s each on 4 vCPUs (AMD EPYC), summing to 9 s.", "Our DFT code, r²SCAN+rVV10 single point with band energies, 3 runs (8 atoms, 5×5×5 k-mesh): from 7 s (bands at 4 k-points) to 10 s (bands at 26 k-points) on 4 vCPUs (AMD EPYC), summing to 26 s.", "Together these used 18 vCPU-minutes."]}}], "notes_on_the_results": {"notes": ["Aligned by the mean electrostatic potential, HSE06's valence-band top lies 0.23 eV below r²SCAN+rVV10's, and its conduction-band bottom 0.15 eV above r²SCAN+rVV10's, whose gap is 1.61 eV with the supercell's settings. These values leave out spin–orbit coupling, which narrows the ground state's gap by 0.26 eV. Unless it is said below, a deep level stays put while those edges move, so its depth changes by that edge's shift.", "It isn't known whether the defect can turn negative.", "At a charge of +1, it has 4 Te at 2.80 Å, where Cd had 4 Te at 2.82 Å. At a charge of 0 the defect has the localised electron. 36% of its orbital is on one In, with 49% in all on four Te nearby. The In's 4 bonds to Te, of 2.80 Å, lengthen by 0.17 Å.", "At a charge of −1 it or the atoms near it can rearrange, but the best such structure that was found misses being stable by 0.10 eV where it comes nearest: it has 3 Te at 3.04 Å, 1 Mg at 3.19 Å and 2 Cd at 3.24 to 3.31 Å, where Cd had 4 Te at 2.82 Å, and lies 2.0 Å off the site.", "These energies put the crystal 2 meV per atom above its competing phases of other formulas, which is within the functional's error, so it is taken as level with them, which narrows the chemical potentials' range or fixes them.", "The following capture's numbers are only for information, and aren't settled, since the energy of one of its two charges isn't. At a charge of 0 the defect can capture a hole from the valence-band top, which frees 1.77 eV. The atoms then move, by 4.7 amu^½ Å in mass-weighted distance, and give 0.41 eV to phonons, so the emission peaks at 1.36 eV. Of that relaxation, 0.07 eV is the correction for the cell's size, mostly for the ions' polarisation beyond it. The motion and its forces are only those within the cell. By the forces that set off that motion, the phonons' mean energy is 16 meV, and so the Huang–Rhys factor is 26. That makes the band 0.19 eV wide at half its height in the cold, and 0.35 eV at 300 K. The two states' parabolas cross 1.1 eV up, which is the classical barrier to capture without light. Any error in HSE06's gap passes into these energies.", "At a charge of 0 the electron is loosely trapped. In our tests such ones came out up to 1.1 eV deeper than in HSE06, so that charge's energy and levels aren't settled.", "These numbers aren't settled, and are only for information. With the Fermi level at the valence-band top, the formation energy came out at 0.84 eV at a charge of 0. A localised carrier's energy is from an orbital of the distorted cell without it, and moves with its band edge from r²SCAN to HSE06. Counted from the valence-band top, the runs put the level (+1/0) at 1.77 eV.", "With the Fermi level less than 0.93 eV above the valence-band top its energy is below zero, so it would form until it had pushed the Fermi level back."]}, "run_times": {"this_property": ["Our DFT code, r²SCAN single point, 2 runs (8 atoms): 6 s (32 k-points) and 10 s (128 k-points) on 4 vCPUs (AMD EPYC).", "Our DFT code, r²SCAN single point with band energies, 3 runs (8 atoms): from 8 s (32 k-points, bands at 8 k-points) to 9 s (32 k-points, bands at 19 k-points) on 4 vCPUs (AMD EPYC), summing to 25 s.", "Our DFT code, HSE06 single point with band energies (8 atoms, 32 k-points, bands at 1 k-point): 18 s on 16 vCPUs (AMD EPYC).", "Our DFT code, r²SCAN DFPT Γ-point phonons, permittivity and Born charges with their ground state (8 atoms, 54 k-points, 54-point k-mesh for the density and further k-points of its own for the field's response): 40 s on 16 vCPUs (AMD EPYC).", "pydefect, finite-size charge corrections, 13 runs: 2 to 3 s each on 4 vCPUs, summing to 27 s.", "Its runs, timed or not, include those on the perfect crystal, and any on an element, but not those behind its hull of competing phases."]}}